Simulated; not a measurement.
{"step": "Mo((CH3)3CN)2(CH3NCH2)(N(CH3)2)* → Mo((CH3)3CN)2(N(CH3)2)* + CH3NCH2*", "face": "tetragonal MoSi₂(112)", "about": "Part of a network of reactions for the thermal atomic layer deposition of MoSi2 on itself. The slab was cut from the crystal at rev-vdW-DF2's lattice (a = 3.215, c = 7.867 Å), and is 8.3 Å thick, with its lowest 57% of atoms held and Si outermost. In rev-vdW-DF2 it had the lowest surface energy of 19 endings of 9 low-index faces that aren't polar, each in its smallest cell, at chemical potentials midway between those of the film's equilibria with its two neighbouring solids. In rev-vdW-DF2's tests of this slab with Cl, CO and an adatom, a finer k-mesh than the energies' moved an energy of adsorption by up to 0.02 eV (1.8%), a wider cell (where the site was the same) by 0.03 eV (2.3%), and more held layers by 0.09 eV (7.4%), where the percentages are of those energies' mean size. Its outer atoms shift off their symmetric places, in patterns that lie within 0.02 eV a cell of one another. The film is taken to be this form of the crystal, though it may grow in another, or be amorphous.", "method": "Plane-wave PAW DFT in our DFT code. rev-vdW-DF2 made the structures and vibrations, from starts that learned potentials proposed, and r²SCAN+rVV10, optB88-vdW and RPBE are single points on those structures. optB88-vdW is close kin to rev-vdW-DF2, so their agreement shows little, and RPBE has no dispersion, so it binds large fragments too weakly. A star marks what is adsorbed. Each fragment is alone in its cell on a clean face, where a film that grows is crowded and rough. Energies are electronic, with no zero-point energy unless they say so. The slab is Mo32Si80, with its lowest 64 atoms held, in a cell of 1.65 nm² by 27.5 Å, with a dipole correction. Its k-mesh is 2×2 shifted for structures and 2×2 shifted for energies, which are extrapolated from a Gaussian smearing of 0.2 eV. Each energy had a search for lower electronic states. rev-vdW-DF2's also tested for a magnet, and the other methods have spin only where it found one. Wavenumbers are with the slab held still, so by the reduced mass the stretch of a bond to one of its atoms is too low, by up to about half where that atom is much the lighter. Reactants and products are each at their lowest found, and apart, from runs that aren't among those timed here. Atoms count as bonded within 1.22 times the sum of their covalent radii plus 0.1 Å, and hollows of different stacking aren't told apart.", "search": "The learned potential PET-MAD began 18 scans and 40 guesses with the bonds half made, and refined the lowest, which it also tried at 24 other places. Another learned potential climbed from 32 copies of the lowest tops. DFT tried 2 of the lowest paths, and a lower one may exist. Moves between sites and conformers are taken to be faster than the step. One calculator jumped between all these structures, which is the likely cause of any warning on its trajectory's energy.", "known_errors": ["Against 15 barriers of small molecules on Ru, Rh, Ir and NiAl, derived from measurements (three are those of functionals that match molecular beams, one of them RPBE), the mean absolute error was 0.41 eV (46% of the mean size) in rev-vdW-DF2, 0.50 (55%) in r²SCAN+rVV10, 0.35 (39%) in optB88-vdW and 0.16 (18%) in RPBE. On average rev-vdW-DF2 put the 7 from the gas 0.56 eV (77%) too low, the 5 splittings on the surface 0.29 eV (31%) too low and the 3 recombinations 0.28 eV (22%) too high. In rev-vdW-DF2, 29 differences between them of over 0.2 eV (0.87 on average) were 58% off, and 86% had the right sign. So rev-vdW-DF2 missed our pass mark (0.2 eV and 25%, with differences under 50% off and 85% right in sign). RPBE met it. Trends between faces are barely tested. No measured case had a halogen, a precursor or a large ligand, or was on Mo or a silicide.", "In all 26 whole reactions that were checked against tabulated enthalpies (of metal halides, carbonyls and RuO₄), all four methods put the way from the gaseous precursor to the film too far uphill, by a mean 1.6 to 1.9 eV a molecule (47% to 57% of the mean size). Their spread doesn't show this error, and how it's shared among the steps is unknown.", "A random 162 steps were searched again on PET-MAD alone, about three times as hard and from another seed. In rev-vdW-DF2 its top was over 0.1 eV lower (about 14% of a typical barrier) in 24, and that much higher in 11. Only 10 of the lower ones were converged saddles that lead to the products, and those were at most 0.5 eV lower.", "As a test of the program alone, VASP made r²SCAN+rVV10 single points on the same structures for 1099 steps of smaller fragments without spin. Its barriers differed from our DFT code's by a mean 0.004 eV (0.6% of their mean size), and by at most 0.03."], "outcome": "The top is a saddle that was converged on DFT's forces, with a negative curvature along its mode. DFT relaxations from its two sides gave the structures before and after it. Those could stop at 0.05 eV/Å, so either may be a shelf and no true minimum.", "top_above_the_reactants_eV": {"rev-vdW-DF2": 0.38, "r²SCAN+rVV10": 0.48, "optB88-vdW": 0.32, "RPBE": 0.61, "range": "0.29 eV, 65% of their mean size (0.16 eV without RPBE)"}, "reaction_energy_eV": {"rev-vdW-DF2": -1.23, "r²SCAN+rVV10": -1.3, "optB88-vdW": -1.16, "RPBE": -1.15, "range": "0.15 eV, 12% of their mean size (0.14 eV without RPBE)", "signs": "agree"}, "rates": {"about": "By transition-state theory, at kT/h over the highest in free energy of the top and the two sides, with no tunnelling, diffusion or count of equivalent paths. Where two fragments meet, a constant is per site, and is to be multiplied by both coverages. The adsorbate's atoms vibrate harmonically on a rigid slab, with imaginary modes and those under 50 cm⁻¹ raised to that, which understates the entropy of what is loosely bound.", "°C": [200, 300, 400], "forward": {"rev-vdW-DF2_zero_point_change_to_the_top_eV": -0.07, "rev-vdW-DF2_prefactor_over_the_top_at_300_°C_per_s": "6.0e+12", "log10_rate_constant_per_s": {"rev-vdW-DF2": [9.5, 10.1, 10.6], "r²SCAN+rVV10": [8.4, 9.2, 9.8], "optB88-vdW": [10.1, 10.6, 11.0], "RPBE": [7.0, 8.1, 8.8], "range": [3.1, 2.5, 2.2], "range_without_RPBE": [1.7, 1.4, 1.2]}}, "backward": {"rev-vdW-DF2_zero_point_change_to_the_top_eV": -0.04, "rev-vdW-DF2_prefactor_over_the_top_at_300_°C_per_s": "1.5e+13", "log10_rate_constant_per_s": {"rev-vdW-DF2": [-3.6, -0.6, 1.5], "r²SCAN+rVV10": [-5.4, -2.1, 0.2], "optB88-vdW": [-2.3, 0.5, 2.4], "RPBE": [-5.2, -1.9, 0.4], "range": [3.1, 2.6, 2.2], "range_without_RPBE": [3.1, 2.6, 2.2]}}}, "in_rev-vdW-DF2": {"apart": {"Mo((CH3)3CN)2(CH3NCH2)(N(CH3)2)*": "Mo to 1 Mo and 2 Si; C to 1 Si; N to 1 Si (×2)", "Mo((CH3)3CN)2(N(CH3)2)*": "Mo to 2 Mo and 5 Si; N to 1 Si (×2)", "CH3NCH2*": "C to 1 Si; N to 1 Si"}, "along_the_path": {"before": {"eV_against_the_top_on_the_structures_mesh": -0.25, "parting_Mo1–N5_Å": 2.43, "bonded": "Mo to 1 Mo and 2 Si; C to 1 Si; N to 1 Si (×2)"}, "top": {"eV_against_the_top_on_the_structures_mesh": 0.0, "parting_Mo1–N5_Å": 3.62, "bonded": "Mo to 1 Mo and 3 Si; C to 1 Si; N to 1 Si (×2)"}, "after": {"eV_against_the_top_on_the_structures_mesh": -0.14, "parting_Mo1–N5_Å": 3.94, "bonded": "Mo to 1 Mo and 3 Si; C to 1 Si; N to 1 Mo and 1 Si; N to 1 Si"}}, "at_the_top": {"bonds_to_the_slab_Å": {"Mo1–Si(s)": [2.77, 3.1, 3.17], "Mo1–Mo(s)": [2.81], "C2–Si(s)": [1.93], "N5–Si(s)": [1.78], "N37–Si(s)": [1.79]}, "own_bonds_Å": {"C2–N5": 1.46, "N5–C6": 1.45, "C10–C14": 1.54, "C14–C15": 1.54, "C14–C19": 1.53, "Mo1–N23": 1.75, "C14–N23": 1.45, "C24–C28": 1.53, "C28–C29": 1.53, "C28–C33": 1.53, "Mo1–N37": 1.92, "C28–N37": 1.49, "Mo1–N42": 1.97, "C38–N42": 1.45, "N42–C43": 1.46}, "bader_charge_e": -1.62, "bader_charges_e": {"Mo1": 1.68, "C2": -0.3, "N5": -1.4, "C6": 0.35, "C10": 0.03, "C14": 0.38, "C15": 0.02, "C19": 0.01, "N23": -1.01, "C24": 0.01, "C28": 0.35, "C29": 0.02, "C33": 0.02, "N37": -1.46, "C38": 0.34, "N42": -1.05, "C43": 0.32}, "work_function_eV": {"clean": 4.59, "with_it": 3.46}, "d_band_centre_of_the_bonded_atoms_when_clean_eV": -0.28, "largest_move_of_a_slab_atom_Å": 0.66, "wavenumbers_cm-1": "64i 43 53 63 78 85 87 100 102 113 122 131 141 156 162 176 185 193 201 214 216 230 234 244 255 264 272 277 283 284 302 303 311 329 352 359 365 372 383 458 463 481 509 518 550 559 596 643 691 784 790 896 898 901 901 920 928 935 946 969 1006 1008 1011 1014 1023 1054 1074 1086 1100 1118 1120 1136 1157 1157 1175 1184 1191 1199 1206 1215 1221 1335 1336 1338 1339 1365 1369 1372 1383 1397 1401 1407 1408 1412 1414 1423 1425 1426 1428 1431 1432 1435 1438 1442 1444 1447 1449 1459 1462 2869 2870 2874 2902 2916 2926 2931 2931 2933 2935 2937 2950 2955 2960 2995 2997 3000 3002 3003 3005 3009 3016 3017 3022 3024 3025 3032 3052 3064", "structure_Å": "Mo1 0.00 0.00 1.77; C2 3.87 1.15 1.36; H3 3.52 0.20 1.79; H4 4.76 1.48 1.92; N5 2.85 2.20 1.38; C6 2.94 3.20 2.43; H7 3.94 3.67 2.42; H8 2.76 2.77 3.43; H9 2.20 3.99 2.25; C10 -1.35 1.86 4.94; H11 -2.01 0.99 5.02; H12 -1.75 2.66 5.58; H13 -0.35 1.59 5.31; C14 -1.29 2.37 3.49; C15 -0.48 3.68 3.43; H16 -0.35 4.01 2.39; H17 0.51 3.55 3.89; H18 -1.01 4.47 3.98; C19 -2.72 2.62 2.99; H20 -3.23 3.32 3.67; H21 -2.71 3.07 1.98; H22 -3.29 1.68 2.95; N23 -0.64 1.38 2.65; C24 -1.85 -3.74 2.83; H25 -2.33 -4.22 3.70; H26 -0.82 -4.12 2.75; H27 -2.40 -4.04 1.93; C28 -1.85 -2.22 3.01; C29 -3.29 -1.67 3.00; H30 -3.89 -2.15 3.78; H31 -3.76 -1.87 2.02; H32 -3.28 -0.58 3.17; C33 -1.18 -1.89 4.35; H34 -1.06 -0.81 4.48; H35 -1.80 -2.27 5.18; H36 -0.19 -2.37 4.42; N37 -1.09 -1.58 1.91; C38 1.98 0.17 4.09; H39 3.08 0.24 4.11; H40 1.56 1.18 4.13; H41 1.67 -0.39 5.00; N42 1.52 -0.53 2.90; C43 2.10 -1.86 2.84; H44 3.19 -1.82 2.66; H45 1.93 -2.40 3.79; H46 1.66 -2.46 2.03; Mo(s) 0.32 0.13 -1.01; Si(s) -2.04 0.97 -0.44; Si(s) -1.11 -1.95 0.16; Si(s) 1.61 2.05 0.11; Si(s) 4.52 0.99 -0.45"}}, "notes": ["Whatever has over nine atoms other than H is in a wider cell than the rest. Each energy is taken against its own cell's clean slab."], "run_times": ["a search for a fragment's poses with the learned potential PET-MAD (158 atoms): 2,202 s on 16 vCPUs (Intel Xeon).", "a search for a step's saddles with the learned potential PET-MAD (158 atoms): 3,727 s on 16 vCPUs (Intel Xeon).", "rev-vdW-DF2 search for a saddle and its ends in our DFT code, with the learned potential PET-MAD choosing the steps (158 atoms): 1,668 s on 16 vCPUs (Intel Xeon).", "rev-vdW-DF2 relaxation of a slab in our DFT code (112 atoms): 64 s on 16 vCPUs (AMD EPYC).", "rev-vdW-DF2 single point on a slab in our DFT code, with a search for lower electronic states, 3 runs (112 to 158 atoms): 41 to 424 s each on 16 vCPUs (AMD EPYC, Intel Xeon).", "r²SCAN+rVV10 single point on a slab in our DFT code, with a search for lower electronic states, 2 runs (112 to 158 atoms): 120 to 349 s each on 16 vCPUs (AMD EPYC, Intel Xeon).", "optB88-vdW single point on a slab in our DFT code, with a search for lower electronic states, 2 runs (112 to 158 atoms): 40 to 60 s each on 16 vCPUs (AMD EPYC).", "RPBE single point on a slab in our DFT code, with a search for lower electronic states, 2 runs (112 to 158 atoms): 36 to 78 s each on 16 vCPUs (AMD EPYC, Intel Xeon).", "searches for saddles and their ends with a learned potential, and not DFT (158 atoms): 16 s on one shared H100.", "rev-vdW-DF2 force constants of an adsorbate by finite differences in our DFT code, 8 runs (158 atoms): 667 to 3,637 s each on 16 vCPUs (AMD EPYC, Intel Xeon)."]}